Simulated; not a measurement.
{"title": "A matched pair for the selective deposition of Ru: RuO₄, with benzaldehyde as the inhibitor, on Ru(0001) and on SiO₂", "precursor": "RuO₄ [ruthenium tetroxide]", "inhibitor": "benzaldehyde", "co-reactant": "H₂ [hydrogen]", "series": ["Selective deposition: RuO₄ [ruthenium tetroxide], after each inhibitor, on two surfaces. The first is bare Ru(0001), and the second is amorphous SiO₂ with 4.1 OH per nm²"], "method": "Plane-wave PAW DFT, on periodic slabs. Learned potentials quenched any glass and proposed the poses and paths, and r²SCAN+rVV10 refined the lowest, so it gives the structures, bond lengths and charges. The other functionals' energies are single points on those structures, with hybrids only where the slab has a gap. A lower pose or path may exist, and only a few sorts of first reaction were searched. On a layer those were up to three sorts at what is left of the surface, and one attack on the inhibitor.", "known_errors": "Such calculations failed our test of whether they predict a measured selectivity. A kinetic rule, which we fixed beforehand, turned their energies into a call of growth on one surface, on the other, or with no selectivity. It was right for 22 of 50 published cases (44%), where always saying “no selectivity” is right for 25. Of the 25 selective cases it got 6 and had 3 backwards, and it called 9 of the other 25 selective. Where all the functionals agreed it was right for 19 of 38. On 24 further cases it got 11, as does that same guess. This tests the slabs, the energies and that rule together, and says nothing of any one energy's accuracy. The simpler comparisons of rates that are given here weren't tested themselves, and neither they nor the methods' agreement should be read as a forecast of whether or where a film grows. Each surface is one small, ideal patch, which is taken to stay as it is. A rate is that of the most reactive site that was found, however scarce, so a face with few such sites can seem as reactive as one with many. Steps, grain boundaries, dirt, later reactions, the precursor's decomposition in the gas and the growth of nuclei are left out, so a ratio of first steps' rates isn't a film's selectivity. This method's transition states missed our check against measurements: r²SCAN+rVV10 put 18 of 19, mostly of small molecules on silicon and metals, lower against the gas than experiments do, and was off by 0.38 eV on average (76% of their mean size, or 3.7 decades in a rate at 250 °C), and rev-vdW-DF2 by 0.30 eV (59%). A second check judged r²SCAN+rVV10's mean errors by pass marks that we fixed beforehand. Its measurements are mostly of small molecules, and its desorptions mostly of weakly bound ones, near 200 K. The 55 free-energy barriers to desorption from metals were 22% off, mostly too high, which passes, but is no better than guessing one value for all (rev-vdW-DF2 was 30% off, mostly too low, and misses). Without Au and Ag r²SCAN+rVV10's error is 32%, which would miss. The 31 on bare oxides and graphite were 18% off, which passes (rev-vdW-DF2 was 29% off, and misses). The 20 prefactors of desorption were 1.5 decades off, mostly too high, which only just passes, but is no better than guessing one value for all. The 16 free-energy barriers to a first reaction on metals were 26% off, mostly too low, which misses (rev-vdW-DF2 was 26% off, mostly too low, and misses). The 14 free-energy barriers to a layer's decomposition on metals were 51% off, mostly too high, which misses, and is no better than guessing one value for all (rev-vdW-DF2 was 50% off, and misses). The worst was four times too high, in a perfect layer that left its fragments no free site, and 3 more layers gave no value. The 10 chances that a precursor reacts at a collision were 4.2 decades off, too high in 8, which misses, and is no better than guessing one value for all (rev-vdW-DF2 was 4.0 decades off, too high in 8, and misses). About half of those references are our estimates from the dose that saturates a face, whereas the calculation is for its best site. The 12 chances that H₂ or CH₄ reacts at a collision with a metal were 1.6 decades off, too high in 12, which passes (rev-vdW-DF2 was 1.0 decades off, too high in 10, and passes). The 43 full layers' densities were 27% off, which misses. On metals the outcome was right for 42 of 43 molecules that react on heating, and 18 of 27 that leave whole, which misses. Another 5 of its slowest cases hadn't ended. No rate was checked for a precursor of Mo, Ru or Hf, on a native oxide, or for any precursor on a layer. The SiO₂ slab isn't in its lowest form. The values here count from the slab as it was prepared, unless they say otherwise.", "definitions": "Energies are electronic ones, in eV, with no zero-point term. A binding energy, a top and a reaction energy count from the surface and the molecule apart, and are negative where they lie lower. A reaction's top is its highest saddle, or what stands in for one, and its products may lie higher still. Its barrier is that top above the whole molecule's bound state, as it's given. No barrier was searched between that state and the gas or a path's start, so the desorption barrier is taken as the binding's size. A reaction's values are those of the site where its path was followed, and its product may lie lower at another. A table of the fastest reaction's rates takes each method's own fastest at each temperature. But on a layer each reaction's way in from the gas was followed too, and gives the top where it's the harder step. A layer's loss counts from the intact layer, with any co-reactant apart. It's that of one of the better-held molecules, so a weaker one may go sooner, and the last ones later. A method that has no value for it is given r²SCAN+rVV10's in the fates. Those and the uptakes are a freshly dosed layer's, before any co-reactant. A star marks what is bound to the surface, and ·H a molecule or ligand that has taken up a hydrogen.", "rates": {"about": "Rates are by transition-state theory, from each named method's energies on r²SCAN+rVV10's structures, with a value for each temperature. The spread is the range of the methods' logarithms. rev-vdW-DF2 and optB88-vdW are close kin, so their agreement shows little. Gases are ideal, with their translation, rigid rotation, symmetry number and spin. Calculated vibrations are r²SCAN+rVV10's harmonic ones, of the whole molecule and of the surface's light atoms that it engages. A small imaginary one counts as real, and any under 50 cm⁻¹ is raised to that. Vibrations from the clean face are r²SCAN+rVV10's harmonic ones for the same sort of state without the inhibitor, so they leave out any entropy that crowding takes. Estimated vibrations come from a rule of ours, which turns a gas's rigid motions into soft vibrations and is fitted to calculated ones, so their prefactors are only typical ones. On 919 calculated states, most of them outside that fit, it misses the free energy's thermal part by 12% on average (about 13-fold in a rate at 280 °C), and by far more with bulky ligands, so it's shifted to match a like calculated state where there is one. Every site is taken to cover 0.2 nm², to match the calculated one, to ignore its neighbours and to trap each molecule that strikes it while it's empty. Desorption follows from that by detailed balance. “At once” marks a constant over kT/h, about 10¹³ s⁻¹, where this theory fails and no spread is given. A reaction's rate is how fast an unreacted site is converted for good, if that were its only reaction. A product can fall back until its by-product leaves, or until a further step uses it up, which is assumed to take a second. Only the time that a site spends unreacted is counted, so a rate can exceed that step's. A reaction with no barrier, whose product lies below the bound molecule, is taken straight from the gas, with no wait as that molecule, so its rate is an upper limit. A layer's group that leaves as a molecule counts as lost only once it's in the gas. An H atom that splits off an arriving molecule on a metal is assumed not to return. The rate includes the wait for a molecule, so it can't exceed the collisions, and methods that all reach that limit may still differ on the barrier. Tunnelling, other conformers and a weakly bound molecule's free gliding are left out, so the spread isn't the whole error. These are single steps on an ideal face, and not rates of growth.", "celsius": [150, 250, 350], "pressures_Pa": {"precursor": 10, "inhibitor": 100, "co-reactant": 100}}, "surfaces": {"Ru(0001)": {"is": "bare Ru(0001)", "work_function_eV": {"r²SCAN+rVV10": 5.15}}, "SiO₂": {"is": "amorphous SiO₂ with 4.1 OH per nm²", "note": "This is one patch of 1.5 nm² of one glass, whose sites differ from each other and from other patches'. It has strained small rings, and hollows about 5 Å deep.", "slab's_band_edges_from_the_vacuum_eV": {"r²SCAN+rVV10": {"highest_filled": -8.15, "lowest_empty": -1.93}, "HSE06-D3(BJ)": {"highest_filled": -9.09, "lowest_empty": -1.75}}}}, "precursor_on_the_clean_surfaces": {"Ru(0001)": {"cell": "1.01 nm², 64 atoms before the gas, 3×3 k-points and 540 eV", "doubts": ["Some of these results are doubtful; see the notes after them."], "whole_molecule": {"held_by": "9 bonds between its O and the face's Ru and 1 bond between its Ru and the face's Ru", "shortest_distances_Å": {"its O to the face's Ru": 2.13, "its Ru to the face's Ru": 2.78}, "its_most_stretched_bond": "Ru–O, by 17%", "bader_charge_of_the_bound_molecule_e": -1.9, "binding_energy_eV": {"r²SCAN+rVV10": -4.76, "rev-vdW-DF2": -4.09, "optB88-vdW": -4.15, "spread": "0.67 eV (14%)"}, "vibrations": "calculated", "desorption": {"log10_prefactor_per_second_at_250_C": 16.8, "log10_rate_constant_per_second": {"r²SCAN+rVV10": [-39.2, -28.5, -21.2], "rev-vdW-DF2": [-31.1, -21.9, -15.7], "optB88-vdW": [-31.9, -22.5, -16.2], "spread": [8.1, 6.6, 5.5]}}}, "fastest_reaction_by_r²SCAN+rVV10_at_250_C": {"equation": "RuO₄ → RuO₃* + O*", "doubts": ["Some of these results are doubtful; see the notes after them."], "sort": "scission of its Ru–O bond", "lengths_at_its_top_Å": {"Ru–O, parting": 2.31}, "bader_charge_of_the_gas's_atoms_at_its_end_e": -2.4, "vibrations": "calculated", "notes_on_the_results": {"doubts": ["One of its bonds parts where no saddle was located, so its saddle is that of another stage.", "Its reaction energy is that of a lower form of the product, to which no way was calculated."]}}, "notes_on_the_results": {"doubts": ["The search for poses also met a reacted state (RuO₄ → RuO₂* + O* + O*) at about -6.7 eV in r²SCAN+rVV10, below the bound molecule and every product on the surface that is given. No path to it is given, so the molecule may be held more firmly than these values and rates suggest.", "One of its paths starts from a minimum at about -5.3 eV in r²SCAN+rVV10, which lies below the bound molecule but wasn't counted as whole. A molecule that settles there is held more firmly, and may face higher barriers, than is given."]}}, "SiO₂": {"whole_molecule": {"held_by": "no bond or hydrogen bond, going by distances", "shortest_distances_Å": {"its Ru to the face's O": 3.24}, "bader_charge_of_the_bound_molecule_e": -0.02, "binding_energy_eV": {"r²SCAN+rVV10": -0.64, "rev-vdW-DF2": -0.49, "optB88-vdW": -0.7, "HSE06-D3(BJ)": -0.7, "ωB97M-V": -0.62, "spread": "0.21 eV (33%)"}, "vibrations": "calculated", "desorption": {"log10_prefactor_per_second_at_250_C": 15.2, "log10_rate_constant_per_second": {"r²SCAN+rVV10": [8.9, 10.1, 10.9], "rev-vdW-DF2": [10.6, 11.5, 12.1], "optB88-vdW": [8.2, 9.5, 10.4], "HSE06-D3(BJ)": [8.2, 9.6, 10.5], "ωB97M-V": [9.1, 10.3, 11.1], "spread": [2.4, 2.0, 1.7]}}}, "fastest_reaction_by_r²SCAN+rVV10_at_250_C": {"equation": "O–H* + RuO₄ → O–RuO₃(OH)*", "doubts": ["Some of these results are doubtful; see the notes after them."], "sort": "addition of the face's O–H to its oxo ligand", "lengths_at_its_top_Å": {"O–H, parting": 1.39, "H–O, forming": 1.07, "Ru–O, forming": 2.22}, "bader_charge_of_the_gas's_atoms_at_its_end_e": -0.1, "reaction_energy_eV": {"r²SCAN+rVV10": 0.51, "rev-vdW-DF2": 0.62, "optB88-vdW": 0.41, "HSE06-D3(BJ)": 0.64, "ωB97M-V": 0.67, "spread": "0.26 eV (51%)"}, "vibrations": "calculated", "log10_prefactor_per_second_at_250_C": 11.0, "notes_on_the_results": {"doubts": ["By r²SCAN+rVV10 at 250 °C its product mostly falls back, so its rate rests on the assumed further step, and would be higher if that is quicker."]}}}}, "inhibitor_on_the_clean_surfaces": {"Ru(0001)": {"cell": "1.01 nm², 64 atoms before the gas, 3×3 k-points and 540 eV", "whole_molecule": {"held_by": "7 bonds between its C and the face's Ru and 1 bond between its O and the face's Ru", "shortest_distances_Å": {"its C to the face's Ru": 2.13, "its O to the face's Ru": 2.17}, "its_most_stretched_bond": "O–C, by 12%", "bader_charge_of_the_bound_molecule_e": -0.91, "binding_energy_eV": {"r²SCAN+rVV10": -3.85, "rev-vdW-DF2": -3.34, "optB88-vdW": -3.06, "spread": "0.79 eV (21%)"}, "vibrations": "calculated", "desorption": {"log10_prefactor_per_second_at_250_C": 19.7, "log10_rate_constant_per_second": {"r²SCAN+rVV10": [-26.2, -17.4, -11.5], "rev-vdW-DF2": [-20.2, -12.6, -7.4], "optB88-vdW": [-16.9, -9.9, -5.1], "spread": [9.3, 7.5, 6.4]}}}, "fastest_reaction_by_r²SCAN+rVV10_at_250_C": {"equation": "benzaldehyde → C₇H₅O* + H*, by C–H scission", "doubts": ["Some of these results are doubtful; see the notes after them."], "sort": "scission of one of its C–H bonds", "lengths_at_its_top_Å": {"C–H, parting": 1.54}, "bader_charge_of_the_gas's_atoms_at_its_end_e": -1.18, "vibrations": "calculated", "log10_prefactor_per_second_at_250_C": 13.1, "notes_on_the_results": {"doubts": ["By r²SCAN+rVV10 at 250 °C its H could return within a second, so its rate holds only if that H is carried off."]}}}, "SiO₂": {"whole_molecule": {"held_by": "2 hydrogen bonds between its O and the face's H", "shortest_distances_Å": {"its O to the face's H": 1.7}, "bader_charge_of_the_bound_molecule_e": 0.08, "binding_energy_eV": {"r²SCAN+rVV10": -1.34, "rev-vdW-DF2": -1.26, "optB88-vdW": -1.52, "HSE06-D3(BJ)": -1.42, "ωB97M-V": -1.31, "spread": "0.26 eV (19%)"}, "vibrations": "calculated", "desorption": {"log10_prefactor_per_second_at_250_C": 18.5, "log10_rate_constant_per_second": {"r²SCAN+rVV10": [3.9, 6.7, 8.6], "rev-vdW-DF2": [4.7, 7.4, 9.2], "optB88-vdW": [1.6, 4.9, 7.1], "HSE06-D3(BJ)": [2.9, 5.9, 7.9], "ωB97M-V": [4.1, 6.9, 8.8], "spread": [3.1, 2.5, 2.1]}}}, "fastest_reaction_by_r²SCAN+rVV10_at_250_C": {"equation": "O–H* + benzaldehyde → O–(benzaldehyde·H)*", "doubts": ["Some of these results are doubtful; see the notes after them."], "sort": "addition of the face's O–H across its C=O bond", "lengths_at_its_top_Å": {"O–H, parting": 2.07, "H–O, forming": 0.98, "C–O, forming": 2.31}, "bader_charge_of_the_gas's_atoms_at_its_end_e": 0.05, "reaction_energy_eV": {"r²SCAN+rVV10": -0.96, "rev-vdW-DF2": -0.83, "optB88-vdW": -1.01, "HSE06-D3(BJ)": -1.09, "ωB97M-V": -1.03, "spread": "0.26 eV (27%)"}, "vibrations": "calculated", "log10_prefactor_per_second_at_250_C": 12.9, "notes_on_the_results": {"doubts": ["By r²SCAN+rVV10 at 250 °C its product mostly falls back, so its rate rests on the assumed further step, and would be higher if that is quicker.", "Its reaction energy is that of a lower form of the product, to which no way was calculated."]}}, "other_reactions": [{"equation": "benzaldehyde → C₇H₆O*, with new covalent bonds", "r²SCAN+rVV10": {"reaction_energy_eV": -1.39}}]}}, "inhibitor_layers": {"Ru(0001)": {"form": "a layer of C₇H₅O from benzaldehyde, held by C–Ru and O–Ru bonds (benzaldehyde → C₇H₅O* + ½ H₂)", "molecules_in_the_cell": 4, "molecules_per_nm2": 2.5, "height_Å": 3.6, "bonds_to_the_face": {"O–Ru": {"for_each_molecule": 1.2, "mean_Å": 2.16}, "C–Ru": {"for_each_molecule": 7.2, "mean_Å": 2.27}}, "share_of_the_face_hidden_from_above": 0.9, "widest_opening_from_above_Å": 1.6, "widest_opening_with_one_missing_Å": 3.3, "energy_of_adding_the_first_eV": {"r²SCAN+rVV10": -3.29, "rev-vdW-DF2": -2.87, "optB88-vdW": -2.58, "spread": "0.71 eV (22%)"}, "loss_by_H₂": {"equation": "C₇H₅O* + H₂ → benzaldehyde + H*", "doubts": ["Some of these results are doubtful; see the notes after them."], "note": "Its top isn't given, as no sound one was located.", "reaction_energy_with_the_by_product_in_the_gas_eV": {"r²SCAN+rVV10": 2.53, "rev-vdW-DF2": 2.18, "optB88-vdW": 1.95, "spread": "0.58 eV (23%)"}, "vibrations": "calculated", "log10_rate_per_molecule_per_second": {"r²SCAN+rVV10": [-20.8, -14.9, -10.9], "rev-vdW-DF2": [-16.7, -11.5, -8.1], "optB88-vdW": [-13.9, -9.3, -6.2], "spread": [6.9, 5.6, 4.7]}, "notes_on_the_results": {"doubts": ["This is of H₂'s binding. The face has rearranged under the bound molecule, in that 1 of its Ru–O bonds parted. The binding includes that, and no barrier to it was searched for.", "The layer is crowded, in that its weakest molecule gains 1.9 eV less than a lone one in r²SCAN+rVV10. Any one molecule's loss can relieve that, so a fast loss may only thin the layer."]}}}, "SiO₂": {"form": "a layer of C₇H₇O from benzaldehyde, held by C–O bonds, in place of some of the face's H (benzaldehyde + H* → C₇H₇O*)", "molecules_in_the_cell": 5, "molecules_per_nm2": 3.4, "height_Å": 5.0, "bonds_to_the_face": {"C–O": {"for_each_molecule": 1.0, "mean_Å": 1.44}}, "hydrogen_bonds": {"its O–H to the face's O": {"for_each_molecule": 0.4, "mean_Å": 1.98}}, "share_of_the_face_hidden_from_above": 0.85, "widest_opening_from_above_Å": 2.9, "widest_opening_with_one_missing_Å": 3.8, "face's_protons_left_in_the_cell": {"O–H": 1}, "energy_of_adding_the_first_eV": {"r²SCAN+rVV10": -0.96, "rev-vdW-DF2": -0.82, "optB88-vdW": -1.01, "HSE06-D3(BJ)": -1.09, "ωB97M-V": -1.03, "spread": "0.27 eV (28%)"}, "notes_on_the_results": {"doubts": ["By r²SCAN+rVV10 this form wouldn't be taken up in 100 s at 100 Pa and then stay for a second, between 100 and 300 °C, so the layer may not form."]}}}, "precursor_on_a_full_layer": {"SiO₂": "It wasn't calculated, since this layer isn't shown to stay at any of these temperatures, by any of the methods."}, "precursor_on_a_layer_with_one_molecule_missing": {"Ru(0001)": {"cell": "1.57 nm², with 139 atoms in the slab and its layer, 2×2 k-points and a cutoff of 540 eV", "not_searched": ["No further reaction was searched, since in the learned potential the precursor reacts freely with the face itself.", "The products of scission of its Ru–O bond didn't keep their bonds as DFT relaxed them."], "whole_molecule": {"held_by": "bonding of its O to the face's Ru and bonding of its Ru to the face's Ru", "shortest_distances_Å": {"its O to the face's Ru": 1.92}, "height_of_its_Ru_above_the_undisturbed_layer's_highest_heavy_atom_Å": 0.5, "bader_charge_of_the_bound_molecule_e": -1.91, "binding_energy_eV": {"r²SCAN+rVV10": -4.51, "rev-vdW-DF2": -3.82, "optB88-vdW": -3.93, "spread": "0.69 eV (15%)"}, "vibrations": "estimated", "desorption": {"log10_prefactor_per_second_at_250_C": 17.7, "log10_rate_constant_per_second": {"r²SCAN+rVV10": [-35.8, -25.6, -18.6], "rev-vdW-DF2": [-27.6, -18.9, -13.0], "optB88-vdW": [-28.9, -20.0, -13.9], "spread": [8.2, 6.7, 5.6]}}}, "fastest_reaction_by_r²SCAN+rVV10_at_250_C": {"equation": "RuO₄ → its products* (Ru–O parted)", "doubts": ["Some of these results are doubtful; see the notes after them."], "sort": "the reaction of a pose as DFT relaxed it", "vibrations": "estimated", "notes_on_the_results": {"doubts": ["No barrier was found on the path to its product, so its rate is an upper limit.", "That nothing hinders its way from the gas is the learned potential's finding alone."]}}}, "SiO₂": "It wasn't calculated, since this layer isn't shown to stay at any of these temperatures, by any of the methods."}, "comparison": {"about": "These are calculated steps on ideal slabs, and no forecast of whether or where a film grows, even where the methods agree. A rule that we built on such steps called 22 of 50 published cases of selective deposition rightly (44%), where always saying “no selectivity” gets 25. What follows comes from the same states as the rates above. The precursor's uptake is how often an empty site gains it for at least a second. Where the bound molecule stays that long, every collision is assumed to count, less any that a calculated saddle before that state turns back. Otherwise it's the collisions times the chance of its likeliest reaction that leaves its central atom there. It has a range where a product can fall back or carry that atom off, or where the whole molecule, if it ignored its neighbours, would fill most sites but leaves within a second, as the further step that uses that state up takes a second or no time. Where r²SCAN+rVV10 has a by-product leave within that second, its calculated exit is the further step, and gives no range. By our own criterion the inhibitor stays where a lone molecule takes the layer's form within 100 s at 100 Pa, and then can't return to the gas within a second. A form that loses an H to a metal, or an acidic one to a bare metallic nitride's N or a metal's adsorbed O (whose hop to the metal is assumed), stays instead unless it's over 0.2 eV uphill in free energy, with that H adsorbed or gone as H₂ at 0.1 Pa, and always where we lack the H's energy. The layer is then taken to be complete, unless heat removes one of its molecules, or takes one over the top of a scission on a metal (other than a β hydrogen's), within a second, which may only thin it, and the precursor then has no rate. Nor has it where a form that wouldn't last crosses such a top, or loses one of two fragments other than H, sooner than it returns to the gas. Otherwise, where no form stays the surface is taken to be clean, though a few molecules may still break there, and where only another form does, whose layer wasn't calculated, the precursor has no rate. A layer is full by our own cut-off on what a further molecule gains, and a missing molecule's site is as it was before the inhibitor came. Further bonds, cross-links and reactions of a molecule's leftover ligands are left out, and only a few sorts of loss were searched. A form that has given off a by-product is assumed not to return, though on a hydroxylated oxide it might, by taking a neighbouring OH's proton.", "the_inhibitor's_fate": {"Ru(0001)": {"note": "These leave out its decomposition, which has no calculated rate.", "r²SCAN+rVV10": ["stays unless it decomposes", "stays unless it decomposes", "stays unless it decomposes"], "rev-vdW-DF2": ["stays unless it decomposes", "stays unless it decomposes", "stays unless it decomposes"], "optB88-vdW": ["stays unless it decomposes", "stays unless it decomposes", "stays unless it decomposes"]}, "SiO₂": {"r²SCAN+rVV10": ["doesn't stay", "doesn't stay", "doesn't stay"], "rev-vdW-DF2": ["doesn't stay", "doesn't stay", "doesn't stay"], "optB88-vdW": ["doesn't stay", "doesn't stay", "doesn't stay"], "HSE06-D3(BJ)": ["reacts too slowly to stay", "doesn't stay", "doesn't stay"], "ωB97M-V": ["reacts too slowly to stay", "doesn't stay", "doesn't stay"]}}, "log10_of_the_precursor's_uptake_on_Ru(0001)_over_that_on_SiO₂": {"without the inhibitor": {"r²SCAN+rVV10": ["11.3 to 23.4", "10.0 to 22.0", "9.1 to 21.1"], "rev-vdW-DF2": ["12.2 to 24.7", "10.7 to 23.1", "9.6 to 21.9"], "optB88-vdW": ["10.1 to 22.2", "9.0 to 21.1", "8.2 to 20.3"], "spread": [2.5, 2.0, 1.6]}}, "at_250_C": {"the inhibitor": "By r²SCAN+rVV10, on Ru(0001) the inhibitor stays unless it decomposes, and on SiO₂ it doesn't stay. On Ru(0001) no rate is given for the layer's loss by heat. The film's own surface is like Ru(0001), so in this model further doses of the inhibitor would fare on the film as they do there.", "without the inhibitor": "By r²SCAN+rVV10, on Ru(0001) the precursor binds by 4.8 eV and stays, and is assumed to be taken up at every collision, which is an upper limit, as any barrier on its way in is left out. On SiO₂ the precursor is taken up by reacting (O–H* + RuO₄ → O–RuO₃(OH)*), at under 10^-10 s⁻¹, or at about 10^-6 s⁻¹ if that product, which can fall back, is used up at once. Its calculated uptake is at least tenfold faster on Ru(0001) by all 3 methods."}}, "run_times": {"about": "Measured hours of all the calculations that this pair draws on, most of which other records share. A card is a GPU.", "programs": ["dft", "dft", "PET-MAD-S 1.6.0", "simple-dftd3 1.7"], "r²SCAN+rVV10": {"core_hours": 1543.65, "card_hours": 0.06}, "rev-vdW-DF2": {"core_hours": 207.88}, "optB88-vdW": {"core_hours": 152.3}, "HSE06-D3(BJ)": {"core_hours": 0.23, "card_hours": 0.1}, "ωB97M-V": {"core_hours": 0.95, "card_hours": 0.2}, "searches, and other runs": {"core_hours": 403.32, "card_hours": 0.17}}}